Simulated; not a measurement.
{"formula": "CoP3", "space_group": "Im-3", "property": "the elastic constants, and the bulk, shear and Young's moduli", "method": {"name": "small strains, starting from the crystal as relaxed in LAK", "program": "VASP 6.6.1", "run_in": "LAK", "as_run": ["VASP strained the relaxed crystal, in LAK."], "in_general": "The cell is strained slightly along each independent direction, its atoms are relaxed, and the elastic constants are read from the stresses, in the ground state's own method and magnetic order. The moduli are Hill's means for a dense polycrystal at 0 K. They say how a perfect crystal gives at first, and nothing of when it yields or breaks. Our DFT code, VASP or ABINIT gives the forces and stresses, and our own scripts fit the constants to them. Outside our DFT code they also relax the atoms, and they correct VASP's stress for its cutoff."}, "notes": ["VASP strained the relaxed crystal, in LAK."], "values": {"bulk_modulus_in_GPa": 128, "shear_modulus_in_GPa": 122, "Young's_modulus_in_GPa": 278}, "structure": {"cell": {"a": 7.777}, "sites": [["Co", "8c", 0.25, 0.25, 0.25], ["P", "24g", 0, 0.1429, 0.3509]], "relaxed_in": "LAK", "starting_structure": "a measured one from the Crystallography Open Database"}, "notes_on_the_results": {"notes": ["Elastic constants in GPa (atoms relaxed under strains of about 2%): C₁₁ = 296, C₁₂ = 44.2, C₄₄ = 120.", "A polycrystal, by Hill's mean: bulk modulus 128 GPa, shear modulus 122 GPa, Young's modulus 278 GPa, Poisson's ratio 0.14."]}, "run_times": {"this_calculation": ["The learned potential PET-OMat, finite-difference Hessian to precondition DFT's relaxation, 2 runs (16 atoms): 11 to 13 s each on 4 vCPUs (Intel Xeon).", "VASP, LAK relaxation in a fixed cell for the elastic constants, 2 runs (16 atoms, 9×9×9 k-mesh): 18 min (3 steps) and 27 min (4 steps) on 32 vCPUs (AMD EPYC).", "Together these used 24 vCPU-hours."]}}